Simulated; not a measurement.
{"series": "On GaF₃(01-12) at its fivefold site, one Ga atom takes one OiPr after another", "what_changes": "their number", "about": "These values are gathered from the members' own records, and the series may have further members that aren't given here. A pair of members is compared in the methods that have both. The methods disagree on it if two put it in opposite orders, each by more than any stated margin, and it's otherwise too close to tell if one is within that margin. Signs are counted likewise. A percentage is null where the mean size is within the margin. Agreement between methods doesn't show that they're right.", "quantities": [{"quantity": "the energy to take up the last ligand from its acid, in eV", "methods_and_checks": ["A model of a step in thermal atomic layer etching. Materials and reagents are varied systematically, so this pair needn't be a known or workable etch. Each value is the energy of its equation's right side less the left, so a large positive one is a very unfavourable step. What isn't in square brackets is a gas. Each gas is the one written molecule, though some would condense or form dimers, as those of Al and Ga do strongly. Plane-wave PAW DFT, with no zero-point terms. Learned potentials proposed the structures, r²SCAN+rVV10 converged them, and any other method is a single point on those. RPBE has no dispersion term, so can put a state that dispersion binds, as it does a large adsorbed molecule, far too high. This sort missed our check against the temperatures at which chlorosilanes and TiCl₄ begin to etch fluoride powders, which tests only an order. Over 17 cases, the energy of an atom's whole removal from one flat face in r²SCAN+rVV10 put 28 of 38 like pairs (74%) in the measured order, where the mark was 75% and chance gives 50%. Those cases rest on seven slabs, and no other ligand or sort of surface was tested. With two or more ligands on the atom, one search alone can miss a far lower form. "], "members": [{"member": "1", "note": "[surface] + iPrOH → [Ga with 1 OiPr] + HF. OiPr is isopropoxide.", "r²SCAN+rVV10": -0.53, "HSE06-D3(BJ)": -0.47, "rev-vdW-DF2": -0.48, "RPBE": 0.32, "ωB97M-V": -0.57}, {"member": "2", "note": "[Ga with 1 OiPr] + iPrOH → [Ga with 2 OiPr] + HF. OiPr is isopropoxide. By a learned potential, the surface with 2 OiPr on its Ga atom and 2 F fewer is metastable by about 0.9 eV.", "r²SCAN+rVV10": 0.53, "HSE06-D3(BJ)": 0.59, "rev-vdW-DF2": 0.47, "RPBE": 1.21, "ωB97M-V": 0.45}, {"member": "3", "note": "[Ga with 2 OiPr] + iPrOH → [Ga with 3 OiPr] + HF. On the surface GaC₉H₂₁O₃F is held as an anion, with a Bader charge of -0.4. With 3 OiPr, the Ga atom has moved 3.9 Å from its site, and is already partly removed. OiPr is isopropoxide. By a learned potential, the surface with 3 OiPr on its Ga atom and 3 F fewer is metastable by about 1.5 eV. Its own record lists a doubt.", "r²SCAN+rVV10": 0.5, "HSE06-D3(BJ)": 0.39, "rev-vdW-DF2": 0.35, "RPBE": 0.82, "ωB97M-V": 0.43}], "agreement": {"margin": 0.03, "all methods but RPBE": {"on_each_member's_sign": {"agree": 3, "disagree": 0}, "on_each_pair's_order": {"agree": 2, "disagree": 0, "too_close_to_tell": 1}}, "all methods": {"on_each_member's_sign": {"agree": 2, "disagree": 1}, "on_each_pair's_order": {"agree": 2, "disagree": 0, "too_close_to_tell": 1}}, "HSE06-D3(BJ) against r²SCAN+rVV10": {"on_each_member's_sign": {"agree": 3, "disagree": 0}, "on_each_pair's_order": {"agree": 2, "disagree": 0, "too_close_to_tell": 1}, "mean_difference": 0.00333, "mean_absolute_difference_as_percent_of_the_mean_size": 14.7, "mean_absolute_difference_in_changes_between_members_as_percent_of_their_mean_size": 16.0}, "rev-vdW-DF2 against r²SCAN+rVV10": {"on_each_member's_sign": {"agree": 3, "disagree": 0}, "on_each_pair's_order": {"agree": 2, "disagree": 0, "too_close_to_tell": 1}, "mean_difference": -0.0533, "mean_absolute_difference_as_percent_of_the_mean_size": 16.7, "mean_absolute_difference_in_changes_between_members_as_percent_of_their_mean_size": 18.9}, "ωB97M-V against r²SCAN+rVV10": {"on_each_member's_sign": {"agree": 3, "disagree": 0}, "on_each_pair's_order": {"agree": 2, "disagree": 0, "too_close_to_tell": 1}, "mean_difference": -0.0633, "mean_absolute_difference_as_percent_of_the_mean_size": 12.2, "mean_absolute_difference_in_changes_between_members_as_percent_of_their_mean_size": 3.8}, "RPBE against r²SCAN+rVV10": {"on_each_member's_sign": {"agree": 2, "disagree": 1}, "on_each_pair's_order": {"agree": 2, "disagree": 0, "too_close_to_tell": 1}, "mean_difference": 0.617, "mean_absolute_difference_as_percent_of_the_mean_size": 118.6, "mean_absolute_difference_in_changes_between_members_as_percent_of_their_mean_size": 50.0}}}, {"quantity": "the energy for the atom to leave with its ligands, in eV", "methods_and_checks": ["A model of a step in thermal atomic layer etching. Materials and reagents are varied systematically, so this pair needn't be a known or workable etch. Each value is the energy of its equation's right side less the left, so a large positive one is a very unfavourable step. What isn't in square brackets is a gas. Each gas is the one written molecule, though some would condense or form dimers, as those of Al and Ga do strongly. Plane-wave PAW DFT, with no zero-point terms. Learned potentials proposed the structures, r²SCAN+rVV10 converged them, and any other method is a single point on those. RPBE has no dispersion term, so can put a state that dispersion binds, as it does a large adsorbed molecule, far too high. This sort missed our check against the temperatures at which chlorosilanes and TiCl₄ begin to etch fluoride powders, which tests only an order. Over 17 cases, the energy of an atom's whole removal from one flat face in r²SCAN+rVV10 put 28 of 38 like pairs (74%) in the measured order, where the mark was 75% and chance gives 50%. Those cases rest on seven slabs, and no other ligand or sort of surface was tested. With two or more ligands on the atom, one search alone can miss a far lower form. "], "members": [{"member": "1", "note": "[Ga with 1 OiPr] → [vacancy] + GaF₂(OiPr). In r²SCAN+rVV10 the vacancy can heal by 1.1 eV.", "r²SCAN+rVV10": 5.4, "HSE06-D3(BJ)": 4.82, "rev-vdW-DF2": 4.31, "RPBE": 2.2, "ωB97M-V": 5.25}, {"member": "2", "note": "[Ga with 2 OiPr] → [vacancy] + GaF(OiPr)₂. By a learned potential, the surface with 2 OiPr on its Ga atom and 2 F fewer is metastable by about 0.9 eV. In r²SCAN+rVV10 the vacancy can heal by 1.1 eV.", "r²SCAN+rVV10": 5.12, "HSE06-D3(BJ)": 4.47, "rev-vdW-DF2": 4.06, "RPBE": 1.35, "ωB97M-V": 5.04}, {"member": "3", "note": "[Ga with 3 OiPr] → [vacancy] + Ga(OiPr)₃. On the surface GaC₉H₂₁O₃F is held as an anion, with a Bader charge of -0.4. With 3 OiPr, the Ga atom has moved 3.9 Å from its site, and is already partly removed. By a learned potential, the surface with 3 OiPr on its Ga atom and 3 F fewer is metastable by about 1.5 eV. In r²SCAN+rVV10 the vacancy can heal by 1.1 eV. Its own record lists a doubt.", "r²SCAN+rVV10": 4.92, "HSE06-D3(BJ)": 4.36, "rev-vdW-DF2": 3.98, "RPBE": 0.94, "ωB97M-V": 4.89}], "agreement": {"margin": 0.03, "all methods but RPBE": {"on_each_member's_sign": {"agree": 3, "disagree": 0}, "on_each_pair's_order": {"agree": 3, "disagree": 0}}, "all methods": {"on_each_member's_sign": {"agree": 3, "disagree": 0}, "on_each_pair's_order": {"agree": 3, "disagree": 0}}, "HSE06-D3(BJ) against r²SCAN+rVV10": {"on_each_member's_sign": {"agree": 3, "disagree": 0}, "on_each_pair's_order": {"agree": 3, "disagree": 0}, "mean_difference": -0.597, "mean_absolute_difference_as_percent_of_the_mean_size": 11.6, "mean_absolute_difference_in_changes_between_members_as_percent_of_their_mean_size": 18.8}, "rev-vdW-DF2 against r²SCAN+rVV10": {"on_each_member's_sign": {"agree": 3, "disagree": 0}, "on_each_pair's_order": {"agree": 3, "disagree": 0}, "mean_difference": -1.03, "mean_absolute_difference_as_percent_of_the_mean_size": 20.0, "mean_absolute_difference_in_changes_between_members_as_percent_of_their_mean_size": 31.3}, "ωB97M-V against r²SCAN+rVV10": {"on_each_member's_sign": {"agree": 3, "disagree": 0}, "on_each_pair's_order": {"agree": 3, "disagree": 0}, "mean_difference": -0.0867, "mean_absolute_difference_as_percent_of_the_mean_size": 1.7, "mean_absolute_difference_in_changes_between_members_as_percent_of_their_mean_size": 25.0}, "RPBE against r²SCAN+rVV10": {"on_each_member's_sign": {"agree": 3, "disagree": 0}, "on_each_pair's_order": {"agree": 3, "disagree": 0}, "mean_difference": -3.65, "mean_absolute_difference_as_percent_of_the_mean_size": 70.9, "mean_absolute_difference_in_changes_between_members_as_percent_of_their_mean_size": 162.5}}}, {"quantity": "the energy of the whole removal from this site, in eV", "methods_and_checks": ["A model of a step in thermal atomic layer etching. Materials and reagents are varied systematically, so this pair needn't be a known or workable etch. Each value is the energy of its equation's right side less the left, so a large positive one is a very unfavourable step. What isn't in square brackets is a gas. Each gas is the one written molecule, though some would condense or form dimers, as those of Al and Ga do strongly. Plane-wave PAW DFT, with no zero-point terms. Learned potentials proposed the structures, r²SCAN+rVV10 converged them, and any other method is a single point on those. RPBE has no dispersion term, so can put a state that dispersion binds, as it does a large adsorbed molecule, far too high. This sort missed our check against the temperatures at which chlorosilanes and TiCl₄ begin to etch fluoride powders, which tests only an order. Over 17 cases, the energy of an atom's whole removal from one flat face in r²SCAN+rVV10 put 28 of 38 like pairs (74%) in the measured order, where the mark was 75% and chance gives 50%. Those cases rest on seven slabs, and no other ligand or sort of surface was tested. With two or more ligands on the atom, one search alone can miss a far lower form. "], "members": [{"member": "1", "note": "[surface] + iPrOH → [vacancy] + GaF₂(OiPr) + HF. In r²SCAN+rVV10 the vacancy can heal by 1.1 eV.", "r²SCAN+rVV10": 4.87, "HSE06-D3(BJ)": 4.36, "rev-vdW-DF2": 3.84, "RPBE": 2.52, "ωB97M-V": 4.68}, {"member": "2", "note": "[surface] + 2 iPrOH → [vacancy] + GaF(OiPr)₂ + 2 HF. In r²SCAN+rVV10 the vacancy can heal by 1.1 eV.", "r²SCAN+rVV10": 5.12, "HSE06-D3(BJ)": 4.59, "rev-vdW-DF2": 4.06, "RPBE": 2.88, "ωB97M-V": 4.91}, {"member": "3", "note": "[surface] + 3 iPrOH → [vacancy] + Ga(OiPr)₃ + 3 HF. In r²SCAN+rVV10 the vacancy can heal by 1.1 eV. Its own record lists a doubt.", "r²SCAN+rVV10": 5.42, "HSE06-D3(BJ)": 4.87, "rev-vdW-DF2": 4.33, "RPBE": 3.28, "ωB97M-V": 5.2}], "agreement": {"margin": 0.03, "all methods but RPBE": {"on_each_member's_sign": {"agree": 3, "disagree": 0}, "on_each_pair's_order": {"agree": 3, "disagree": 0}}, "all methods": {"on_each_member's_sign": {"agree": 3, "disagree": 0}, "on_each_pair's_order": {"agree": 3, "disagree": 0}}, "HSE06-D3(BJ) against r²SCAN+rVV10": {"on_each_member's_sign": {"agree": 3, "disagree": 0}, "on_each_pair's_order": {"agree": 3, "disagree": 0}, "mean_difference": -0.53, "mean_absolute_difference_as_percent_of_the_mean_size": 10.3, "mean_absolute_difference_in_changes_between_members_as_percent_of_their_mean_size": 7.3}, "rev-vdW-DF2 against r²SCAN+rVV10": {"on_each_member's_sign": {"agree": 3, "disagree": 0}, "on_each_pair's_order": {"agree": 3, "disagree": 0}, "mean_difference": -1.06, "mean_absolute_difference_as_percent_of_the_mean_size": 20.6, "mean_absolute_difference_in_changes_between_members_as_percent_of_their_mean_size": 10.9}, "ωB97M-V against r²SCAN+rVV10": {"on_each_member's_sign": {"agree": 3, "disagree": 0}, "on_each_pair's_order": {"agree": 3, "disagree": 0}, "mean_difference": -0.207, "mean_absolute_difference_as_percent_of_the_mean_size": 4.0, "mean_absolute_difference_in_changes_between_members_as_percent_of_their_mean_size": 5.5}, "RPBE against r²SCAN+rVV10": {"on_each_member's_sign": {"agree": 3, "disagree": 0}, "on_each_pair's_order": {"agree": 3, "disagree": 0}, "mean_difference": -2.24, "mean_absolute_difference_as_percent_of_the_mean_size": 43.7, "mean_absolute_difference_in_changes_between_members_as_percent_of_their_mean_size": 38.2}}}, {"quantity": "the energy of the whole removal from the bulk crystal, in eV", "methods_and_checks": ["A model of a step in thermal atomic layer etching. Materials and reagents are varied systematically, so this pair needn't be a known or workable etch. Each value is the energy of its equation's right side less the left, so a large positive one is a very unfavourable step. What isn't in square brackets is a gas. Each gas is the one written molecule, though some would condense or form dimers, as those of Al and Ga do strongly. Plane-wave PAW DFT, with no zero-point terms. Learned potentials proposed the structures, r²SCAN+rVV10 converged them, and any other method is a single point on those. RPBE has no dispersion term, so can put a state that dispersion binds, as it does a large adsorbed molecule, far too high. This sort missed our check against the temperatures at which chlorosilanes and TiCl₄ begin to etch fluoride powders, which tests only an order. Over 17 cases, the energy of an atom's whole removal from one flat face in r²SCAN+rVV10 put 28 of 38 like pairs (74%) in the measured order, where the mark was 75% and chance gives 50%. Those cases rest on seven slabs, and no other ligand or sort of surface was tested. With two or more ligands on the atom, one search alone can miss a far lower form. "], "members": [{"member": "1", "note": "[Ga's share of the crystal] + iPrOH → GaF₂(OiPr) + HF.", "r²SCAN+rVV10": 3.04, "HSE06-D3(BJ)": 2.66, "rev-vdW-DF2": 2.32, "RPBE": 1.38, "ωB97M-V": 2.88}, {"member": "2", "note": "[Ga's share of the crystal] + 2 iPrOH → GaF(OiPr)₂ + 2 HF.", "r²SCAN+rVV10": 3.29, "HSE06-D3(BJ)": 2.89, "rev-vdW-DF2": 2.54, "RPBE": 1.73, "ωB97M-V": 3.12}, {"member": "3", "note": "[Ga's share of the crystal] + 3 iPrOH → Ga(OiPr)₃ + 3 HF. Its own record lists a doubt.", "r²SCAN+rVV10": 3.59, "HSE06-D3(BJ)": 3.17, "rev-vdW-DF2": 2.81, "RPBE": 2.14, "ωB97M-V": 3.4}], "agreement": {"margin": 0.03, "all methods but RPBE": {"on_each_member's_sign": {"agree": 3, "disagree": 0}, "on_each_pair's_order": {"agree": 3, "disagree": 0}}, "all methods": {"on_each_member's_sign": {"agree": 3, "disagree": 0}, "on_each_pair's_order": {"agree": 3, "disagree": 0}}, "HSE06-D3(BJ) against r²SCAN+rVV10": {"on_each_member's_sign": {"agree": 3, "disagree": 0}, "on_each_pair's_order": {"agree": 3, "disagree": 0}, "mean_difference": -0.4, "mean_absolute_difference_as_percent_of_the_mean_size": 12.1, "mean_absolute_difference_in_changes_between_members_as_percent_of_their_mean_size": 7.3}, "rev-vdW-DF2 against r²SCAN+rVV10": {"on_each_member's_sign": {"agree": 3, "disagree": 0}, "on_each_pair's_order": {"agree": 3, "disagree": 0}, "mean_difference": -0.75, "mean_absolute_difference_as_percent_of_the_mean_size": 22.7, "mean_absolute_difference_in_changes_between_members_as_percent_of_their_mean_size": 10.9}, "ωB97M-V against r²SCAN+rVV10": {"on_each_member's_sign": {"agree": 3, "disagree": 0}, "on_each_pair's_order": {"agree": 3, "disagree": 0}, "mean_difference": -0.173, "mean_absolute_difference_as_percent_of_the_mean_size": 5.2, "mean_absolute_difference_in_changes_between_members_as_percent_of_their_mean_size": 5.5}, "RPBE against r²SCAN+rVV10": {"on_each_member's_sign": {"agree": 3, "disagree": 0}, "on_each_pair's_order": {"agree": 3, "disagree": 0}, "mean_difference": -1.56, "mean_absolute_difference_as_percent_of_the_mean_size": 47.1, "mean_absolute_difference_in_changes_between_members_as_percent_of_their_mean_size": 38.2}}}]}